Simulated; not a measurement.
{"material": "amorphous Ge₄₆Te₂₈Se₂₆", "family": "selector and phase-change alloys", "design": {"base": "Ge", "second": "Se", "second_percent": 26, "third": "Te", "third_percent": 28, "fourth": null, "fourth_percent": 0}, "nominal_atomic_percent": {"Ge": 46.0, "Se": 26.0, "Te": 28.0}, "method": "One cell of this glass, which learned potentials quenched from the melt and DFT then relaxed. One cell's values scatter about the glass's. The melts were cooled under a load, which was chosen to bring six trial glasses near their measured densities. So fast a quench leaves more disorder than a real glass has, and the composition may really crystallise or unmix. VASP then calculated the cells in r²SCAN+rVV10 at one k-point, without spin. A cell counts as relaxed if no force is over 0.15 eV/Å. A learned potential proposes how the ions follow a strain or a field, and directions in which it slides are pinned. That can leave one cell's modulus a fifth too high. The moduli are Voigt's averages, an upper bound. Neighbours are counted within 0.4 Å of the sum of their covalent radii but not across four-membered rings, and their means are over the atoms. The mean bond length averages each kind of bond's median. The formation energy is from the elements' crystals and molecules, whose runs had their own cutoff and k-meshes, with no correction. The electrons' responses are plain r²SCAN's. The spectrum is of independent electrons on a finer mesh, with the empty bands raised by HSE06's shift. Tauc's line is fitted where α is 100,000 to 400,000 per cm. The index is at 1550 nm, from that spectrum alone. The index leaves out the defects' absorption, below the Tauc gap or under 0.25 eV in r²SCAN. A nearly gapless cell's index can be a fifth from the others'.", "check_against_measurements": {"summary": "Against measurements on chalcogenide films and glasses, this method's mean error, and its root-mean-square error in a change, were: density 3% low and 4% (32 cases, and 1 with no value); Young's modulus 14% low and 20% (32 cases); index 7% high and 11% (18 cases); dielectric constant κ 4% high and 24% (8 cases, and 2 with no value); Tauc gap 22% low and 29% (27 cases). Over amorphous materials of all sorts, they were 1% high and 2% for 50 bond lengths, and 1% high and 13% for 53 coordination numbers. Between like materials the Tauc gap did no better than predicting no change. There were too few cases to judge dielectric constant κ. No formation energy or thermal conductivity was compared.", "properties": {"density": {"bar": "met", "least_change_taken_as_resolved": "10%"}, "Young's modulus": {"bar": "missed, with an error in a change of 20%, against a bar of 13% and 44% for predicting no change", "least_change_taken_as_resolved": "22%"}, "refractive index": {"bar": "missed, with an error in a change of 11%, against a bar of 3.5% and 22% for predicting no change", "least_change_taken_as_resolved": "13%"}, "mean bond length": {"bar": "missed, with an error in a change of 2.7% among films, against a bar of 2% and 22% for predicting no change", "least_change_taken_as_resolved": "4%"}, "mean coordination number": {"bar": "missed, with an error in a change of 13% (15% among films), against a bar of 10% and 69% for predicting no change", "least_change_taken_as_resolved": "17%"}}, "failed": {"Tauc gap, between like materials": "an error in a change of 29%, against a bar of 9% and 24% for predicting no change"}}, "atoms_in_the_cell": {"Ge": 46, "Se": 26, "Te": 28}, "density_g_per_cm3": 5.047, "youngs_modulus_gpa": 25.518, "mean_coordination": 2.94, "mean_bond_length_angstrom": 2.565, "formation_energy_ev_per_atom": -0.044, "bulk_modulus_gpa": 19.192, "shear_modulus_gpa": 9.98, "failures": [], "structure_from_the_learned_potential": {"cubic_cell_side_angstrom": 14.243, "positions_angstrom": {"Ge": [[6.468, 2.974, 5.215], [7.951, 8.483, 1.628], [8.667, 7.831, 6.557], [10.49, 2.591, 5.159], [3.262, 10.48, 4.388], [9.456, 10.932, 6.212], [4.568, 9.923, 13.001], [1.517, 5.576, 10.906], [13.298, 10.746, 2.058], [14.054, 5.694, 12.836], [12.82, 10.534, 12.38], [6.22, 8.136, 3.357], [2.924, 7.539, 10.105], [6.278, 0.298, 7.784], [8.762, 12.149, 2.605], [7.734, 1.242, 0.72], [5.229, 9.333, 6.925], [11.114, 0.143, 8.07], [4.998, 12.148, 0.034], [4.146, 0.719, 8.949], [12.707, 9.572, 8.404], [0.145, 6.381, 7.363], [10.7, 6.259, 13.641], [11.38, 6.378, 10.012], [6.205, 2.621, 12.189], [12.225, 13.899, 12.346], [7.773, 6.167, 10.398], [0.965, 14.129, 0.615], [13.927, 2.282, 5.966], [1.975, 9.246, 1.14], [2.962, 4.174, 6.813], [5.466, 7.347, 10.679], [10.83, 10.506, 2.522], [9.071, 13.377, 11.009], [10.209, 12.755, 13.195], [0.057, 6.086, 1.943], [4.516, 11.593, 7.784], [3.576, 0.942, 5.008], [8.698, 5.237, 2.84], [1.778, 8.127, 7.958], [4.418, 2.617, 10.49], [5.094, 7.703, 14.117], [12.307, 4.629, 2.683], [7.178, 3.586, 7.571], [12.196, 12.763, 5.085], [4.223, 1.261, 0.836]], "Se": [[5.357, 3.237, 0.111], [6.85, 12.284, 8.013], [8.062, 1.627, 8.609], [0.117, 11.096, 14.147], [5.92, 0.005, 1.98], [0.436, 9.137, 3.12], [7.909, 2.925, 3.338], [10.184, 8.172, 2.38], [3.259, 12.511, 5.93], [9.504, 7.688, 11.019], [7.374, 6.888, 0.026], [10.638, 10.405, 13.312], [6.192, 0.558, 5.398], [9.845, 13.831, 1.113], [0.734, 4.337, 0.282], [2.556, 1.591, 7.341], [13.39, 12.328, 10.938], [7.096, 8.792, 8.219], [11.642, 10.394, 4.938], [11.959, 4.763, 11.976], [0.137, 4.761, 9.101], [6.254, 9.511, 11.385], [10.822, 0.927, 10.843], [4.529, 6.021, 12.54], [13.037, 7.351, 0.051], [4.256, 3.668, 4.662]], "Te": [[6.875, 6.382, 5.127], [3.375, 12.68, 9.901], [10.619, 11.096, 8.646], [3.569, 7.435, 6.209], [3.188, 14.13, 13.096], [13.573, 13.554, 7.109], [2.128, 1.808, 2.227], [5.086, 4.535, 8.854], [11.809, 2.812, 7.57], [7.567, 10.797, 0.561], [2.305, 9.466, 11.72], [3.096, 11.634, 1.943], [9.005, 5.427, 8.064], [2.16, 3.075, 11.593], [0.581, 4.958, 5.229], [6.959, 0.128, 12.468], [13.79, 13.107, 3.042], [8.36, 3.995, 11.81], [12.675, 2.109, 3.478], [3.986, 7.278, 2.277], [10.445, 3.96, 0.944], [13.211, 8.42, 10.755], [9.803, 13.712, 5.401], [13.496, 1.505, 13.581], [0.733, 10.499, 7.558], [6.055, 10.427, 4.602], [12.085, 7.512, 6.947], [10.718, 5.324, 4.704]]}}, "structure_relaxed_by_dft": {"cubic_cell_side_angstrom": 14.342, "positions_angstrom": {"Ge": [[6.673, 2.835, 5.208], [7.947, 8.505, 1.675], [8.782, 7.641, 6.545], [10.539, 2.882, 5.458], [3.344, 10.389, 4.454], [9.478, 11.206, 6.212], [4.466, 10.009, 13.129], [1.579, 5.652, 10.973], [13.242, 10.863, 2.014], [14.246, 5.735, 12.905], [12.781, 10.738, 12.402], [6.28, 8.046, 3.45], [2.903, 7.687, 10.278], [6.422, 0.211, 7.88], [8.782, 12.255, 2.663], [7.676, 1.28, 0.743], [5.433, 9.309, 7.133], [11.347, 0.118, 8.069], [4.88, 12.199, 0.111], [4.259, 0.667, 9.016], [12.814, 9.66, 8.416], [0.242, 6.435, 7.419], [10.857, 6.413, 13.657], [11.304, 6.572, 10.091], [6.278, 2.583, 12.207], [12.213, 14.201, 12.553], [7.61, 6.053, 10.157], [0.973, 14.26, 0.625], [14.226, 2.339, 5.782], [1.781, 9.256, 1.2], [3.101, 3.992, 6.808], [5.331, 7.283, 10.894], [10.8, 10.593, 2.496], [9.152, 13.84, 11.032], [10.2, 12.948, 13.235], [0.151, 6.168, 1.912], [4.678, 11.58, 7.905], [3.719, 0.777, 4.971], [8.773, 5.163, 2.753], [1.829, 8.221, 8.099], [4.501, 2.666, 10.48], [4.981, 7.814, 14.3], [12.403, 4.752, 2.612], [7.445, 3.503, 7.538], [12.307, 12.83, 5.04], [4.212, 1.271, 0.816]], "Se": [[5.376, 3.203, 0.036], [6.994, 12.297, 8.21], [8.271, 1.512, 8.636], [0.023, 11.123, 14.218], [5.864, 0.055, 2.046], [0.224, 9.26, 3.168], [8.087, 2.795, 3.282], [10.222, 8.238, 2.346], [3.441, 12.447, 6.027], [9.353, 7.533, 11.159], [7.267, 6.996, 0.015], [10.626, 10.568, 13.378], [6.324, 0.411, 5.472], [9.773, 13.939, 1.11], [0.942, 4.464, 0.272], [2.685, 1.451, 7.328], [13.298, 12.612, 11.046], [7.313, 8.67, 8.36], [11.618, 10.482, 4.916], [12.117, 4.917, 11.995], [0.211, 4.813, 9.153], [6.057, 9.548, 11.442], [10.748, 1.346, 11.372], [4.246, 6.132, 12.819], [13.249, 7.445, 0.001], [4.416, 3.468, 4.643]], "Te": [[6.909, 6.225, 5.176], [3.492, 12.692, 9.972], [10.715, 11.175, 8.634], [3.676, 7.529, 6.392], [3.169, 14.189, 13.203], [13.732, 13.513, 7.051], [2.147, 1.809, 2.255], [5.247, 4.514, 8.745], [12.234, 2.771, 7.622], [7.446, 10.87, 0.769], [2.174, 9.587, 11.919], [2.993, 11.613, 2.012], [9.38, 5.256, 7.885], [2.214, 3.107, 11.611], [0.705, 5.061, 5.212], [6.932, 0.068, 12.549], [13.624, 13.302, 2.844], [8.268, 4.167, 12.017], [12.548, 2.247, 3.561], [3.957, 7.372, 2.395], [10.574, 4.06, 0.823], [13.197, 8.609, 10.84], [10.025, 14.007, 5.572], [13.668, 1.617, 13.714], [0.795, 10.585, 7.632], [6.124, 10.353, 4.716], [12.31, 7.591, 6.9], [10.821, 5.508, 4.623]]}}, "run_times": ["melt and quench on a learned NEP in LAMMPS, and an anneal on PET-MAD-S 1.6, 6 runs (100 atoms): 1,208 to 1,600 s each on 4 vCPUs (AMD EPYC).", "r²SCAN+rVV10 relaxation in VASP, 6 runs (100 atoms): 541 to 1,213 s each on 16 vCPUs (AMD EPYC, Intel Xeon).", "r²SCAN response to a field in VASP, 4 runs (100 atoms): 2,054 to 5,029 s each on 16 vCPUs (AMD EPYC).", "r²SCAN+rVV10 force constants in VASP, 3 runs (100 atoms): 415 to 838 s each on 16 vCPUs (AMD EPYC, Intel Xeon).", "r²SCAN+rVV10 elastic constants in VASP, 6 runs (100 atoms): 673 to 1,305 s each on 16 vCPUs (AMD EPYC).", "HSE06 levels in VASP, 4 runs (100 atoms): 154 to 207 s each on 16 vCPUs (AMD EPYC).", "r²SCAN optical spectrum in VASP, 4 runs (100 atoms): 605 to 779 s each on 16 vCPUs (AMD EPYC)."]}